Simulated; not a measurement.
{"formula": "CsEuF3", "space_group": "Pm-3m", "property": "plasma frequency and Fermi velocity", "method": {"name": "r²SCAN", "program": "The DFT code and BoltzTraP2 26.3.1", "known_error": "In our tests on 28 metals, its plasma frequencies missed the measured ones by 13% in the median and were mostly too high, most of all in the magnets Fe and FeSn, at 1.7 and 2.6 times the measured."}, "notes": ["BoltzTraP2 interpolated the bands from 440 irreducible k-points. The sums over the Fermi surface are at 300 K, without spin–orbit coupling. The plasma frequency is Drude's, unscreened. All electrons are taken to have one mean free path λ, which isn't calculated. Correlations that make electrons heavier are left out.", "r²SCAN puts europium's filled 4f states too high, so the real crystal may be a semiconductor, with no Fermi surface.", "These are the figures of the magnetic order that is given, and can change much with that order.", "The remaining notes are on the crystal's structure and ground state.", "r²SCAN can make the volume of a compound of divalent Eu 5% too small.", "r²SCAN can choose the wrong magnetic order in a metal."], "caution": "Some of these results are doubtful; see the notes after them.", "structure": {"cell": {"a": 4.778}, "sites": [["Cs", "1a", 0, 0, 0], ["Eu", "1b", 0.5, 0.5, 0.5], ["F", "3c", 0, 0.5, 0.5]], "relaxed_in": "r²SCAN", "starting_structure": "a calculated one from the Materials Project"}, "values": {"plasma_frequency_eV": 0.54, "rms_fermi_velocity_1e5_m_per_s": 1.52, "resistivity_times_mean_free_path_1e-16_ohm_m2": 487, "spin_polarisation_of_current_percent": 86}, "ground_state": {"method": "r²SCAN", "program": "dft", "energy_above_hull_meV_per_atom": 19, "magnetic_order": "ferromagnetic", "kind_of_order_is_decided_in_this_method": false}, "notes_on_the_results": {"notes": ["The mean plasma frequency is 0.52 eV for the majority spin and 0.14 eV for the minority spin, which add in squares. In these sums the two spins have 0.10 and 0.00 states per eV and atom. With one relaxation time, the current's spin polarisation is 86%, in favour of the majority spin.", "In this method it has few carriers, whose number rests on a slight overlap of the bands, so these figures are only rough.", "The remaining notes are on the crystal's structure and ground state.", "The magnetic order is undecided, since the lowest states are too close to rank with confidence.", "r²SCAN puts europium's filled 4f states too high, which often closes a gap, and then makes its magnetic order unreliable. In that functional the crystal's electrons nearly fill whole bands, so the real one may well be a semiconductor."]}, "run_times": {"this_property": ["r²SCAN single point with band energies, 2 runs (5 atoms, 864 k-points, spin-polarised): 13 s (bands at 40 k-points) and 17 s (bands at 85 k-points) on 4 vCPUs (AMD EPYC).", "r²SCAN single point with band energies, 5 runs (5 atoms, 864 k-points, spin-polarised): from 11 s to 19 s (both of those: bands at 320 k-points) on 16 vCPUs, summing to 73 s.", "BoltzTraP2, band interpolation and Boltzmann transport, 4 runs (5 atoms, 9 bands): from 9 s (40 irreducible k-points) to 16 s (440 irreducible k-points) on 4 vCPUs (AMD EPYC), summing to 47 s.", "Together these used 25 vCPU-minutes."]}}